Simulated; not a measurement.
{"formula": "(NH4)2Fe3(P2O7)2·2H2O", "space_group": "P2_1/c", "property": "altermagnetism and spin splitting", "method": {"name": "r²SCAN+U+rVV10 (U = 2.5 eV on Fe)", "program": "dft", "known_error": "Its classing of a given order agreed with a second analysis for all 137 antiferromagnets in our tests, and r²SCAN overstated the largest splitting by 40% in the one metal that we set against photoemission (Yang et al., arXiv:2405.12575)."}, "notes": ["These values belong to the calculated collinear order, which may well not be the real one, and another order would have others.", "The splittings leave out spin–orbit coupling, and are between each band and the same band of the other spin at its k-point. A mean splitting is over a mesh of 251 k-points that is skewed to keep off the planes where symmetry allows no splitting. Bands are paired in order of energy, which understates a splitting where they cross.", "The remaining notes are on the crystal's structure and ground state.", "In our tests on oxides, the gap in r²SCAN with a U missed measured ones by 0.5 eV on average, and was about as often too wide as too narrow.", "r²SCAN+U+rVV10 can choose the wrong magnetic order, or give one to a crystal that really has none."], "caution": "Some of these results are doubtful; see the notes after them.", "values": {"is_altermagnet": true, "largest_spin_moment_within_a_sphere_μB": 3.52, "wave_type": "d", "mean_splitting_in_the_top_1_eV_of_filled_states_eV": 0.001, "mean_splitting_in_the_bottom_1_eV_of_empty_states_eV": 0.007, "largest_splitting_in_those_filled_states_eV": 0.004, "is_clearly_below_other_sorts_of_order": false, "best_other_order_less_best_altermagnet_meV_per_magnetic_atom": 0.0}, "structure": {"cell": {"a": 9.271, "b": 8.104, "c": 9.377, "beta": 99.44}, "sites": [["N", "4e", 0.4352, 0.2309, 0.0187], ["H", "4e", 0.2166, 0.0253, 0.7409], ["H", "4e", 0.3738, 0.5123, 0.2043], ["H", "4e", 0.3514, 0.1964, 0.5401], ["H", "4e", 0.4374, 0.1223, 0.0783], ["H", "4e", 0.4243, 0.203, 0.9115], ["H", "4e", 0.4637, 0.7113, 0.9476], ["Fe", "2a", 0, 0, 0], ["Fe", "4e", 0.1338, 0.6384, 0.9984], ["P", "4e", 0.0964, 0.2031, 0.2895], ["P", "4e", 0.3015, 0.5558, 0.7346], ["O", "4e", 0.003, 0.2088, 0.1396], ["O", "4e", 0.0394, 0.0784, 0.3876], ["O", "4e", 0.1278, 0.1297, 0.8605], ["O", "4e", 0.189, 0.6207, 0.6104], ["O", "4e", 0.2538, 0.1348, 0.2618], ["O", "4e", 0.2695, 0.507, 0.1617], ["O", "4e", 0.3008, 0.6474, 0.8758], ["O", "4e", 0.4542, 0.5386, 0.6991]], "relaxed_in": "r²SCAN+U+rVV10 (U = 2.5 eV on Fe)", "starting_structure": "a measured one from the Crystallography Open Database"}, "ground_state": {"method": "r²SCAN+U+rVV10", "program": "dft", "energy_above_hull_meV_per_atom": 0, "magnetic_order": "antiferromagnetic"}, "notes_on_the_results": {"notes": ["In the calculated order, spins are parallel out to 3.35 Å, and opposed in all of the Fe1–Fe2 pairs at 4.77 Å and in all of the Fe2–Fe2 pairs at 5.03 Å. An element's sites are numbered as they come in the structure. The real crystal's pattern can be another.", "It is an altermagnet, of d-wave type. No translation or inversion takes one spin's atoms to the other's, but a twofold screw rotation does. So the two spins' bands are split, with a sign that changes across two surfaces through Γ. Of the orders that were searched, the best that isn't an altermagnet lies within 0.5 meV per Fe of it, which is too close to rank. That compares the best order of each sort on the structure and k-points of the search's rougher runs, and so leaves out what each gains by relaxing. The two oppose about the same shares of the near pairs of spins, so a list of orders by those shares may show them as one. An order that alternates from cell to cell is no altermagnet. For each of the 7 distinct ways to double the cell, the one that is most like this order was also run, with no atom moved from this order's own relaxed structure. The lowest of those, which alternates across the (100) planes, lies within 0.5 meV per Fe of it, which is too close to rank. The energy that is given for the best other order counts the lowest of the doubled cells too."]}, "run_times": {"this_property": ["r²SCAN+U+rVV10 single point with band energies (74 atoms, 54 k-points, bands at 125 k-points, spin-polarised): 3.2 min on 16 vCPUs (AMD EPYC).", "r²SCAN+U+rVV10 single point, 8 runs (spin-polarised): from 52 s (74 atoms, 32 k-points) to 3.7 min (148 atoms, 16 k-points) on 16 vCPUs, summing to 19 min.", "Together these used 6.0 vCPU-hours."]}}